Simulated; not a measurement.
{"formula": "CrTa2O6", "space_group": "P4_2/mnm", "property": "surface energy and band edges", "of": {"face": "(1 0 0)", "termination": "3 O, with CrTa2 at 0.95 Å beneath it as cut"}, "method": {"name": "r²SCAN on a slab, with HSE06 for the band edges that are marked so", "program": "dft", "known_error": "Magnets with a gap are untested, and on ten faces of other crystals ionisation energies were on average 0.8 eV too low in r²SCAN and 0.4 eV off in HSE06, and up to 1.7 and 1.1 too low."}, "notes": ["The slab was started in the crystal's magnetic order, and no other was tried at the face.", "The moments are sizes, for each element's outermost atoms, however deep those lie. Each is within a sphere whose radius is about 0.4 of its atom's shortest bond, so a change in that bond at the face changes the value by that alone.", "The cut breaks 9.4 Ta–O (2.00 Å) and 4.7 Cr–O (1.97 Å) bonds per nm², for the two new faces together.", "The slab's atoms weren't shaken in DFT, so any distortion that orders the orbitals at the face may have been missed. In our tests with a U on six faces whose ions have a choice of orbitals, shaking lowered two surface energies, by 12 and 23%.", "The slab is bare and stoichiometric. A learned potential (PET-OMat) chose its cut and starting positions, from which r²SCAN relaxed it, with its middle held. A reconstruction may have been missed.", "The values leave out spin–orbit coupling.", "The remaining notes are on the crystal's structure and ground state.", "r²SCAN can choose the wrong magnetic order, or give one to a crystal that really has none.", "r²SCAN puts the magnetic metals Cr, Fe and Co too low in energy beside many of their compounds, so this crystal's energy above the hull may be too high."], "caution": "Some of these results are doubtful; see the notes after them.", "structure": {"cell": {"a": 4.711, "c": 9.044}, "sites": [["Cr", "2a", 0, 0, 0], ["Ta", "4e", 0, 0, 0.3376], ["O", "4f", 0.2964, 0.2964, 0], ["O", "8j", 0.3003, 0.3003, 0.3331]], "relaxed_in": "r²SCAN", "starting_structure": "a calculated one from the Materials Project", "slab": {"atoms": 108, "thickness_A": 28.3, "surface_cell": {"a": 4.71, "b": 9.04, "gamma": 90.0}}}, "values": {"surface_energy_J_per_m2": 1.16, "ionisation_energy_eV": 4.98, "electron_affinity_eV": 4.72, "ionisation_energy_hse06_eV": 5.64, "electron_affinity_hse06_eV": 4.66, "gap_at_face_eV": 0.26, "tensile_surface_stress_averaged_over_directions_N_per_m": 0.0, "outer_atoms_move_out_from_slab_middle_A": {"O": 0.06}, "moment_within_spheres_of_topmost_atoms_μB": {"Cr": 2.83}, "their_moment_within_spheres_in_the_crystal_μB": {"Cr": 2.47}}, "ground_state": {"method": "r²SCAN", "program": "dft", "energy_above_hull_meV_per_atom": 16, "magnetic_order": "antiferromagnetic"}, "notes_on_the_results": {"notes": ["The surface stress isn't converged with thickness: a thinner slab gives -0.3 N/m.", "In r²SCAN+U (U = 1 eV on Cr) the crystal has a gap of 0.40 eV. Here it's relaxed and cut without the U, which our slabs keep only for closed shells, or for magnets with a clear gap. The slab's d or f electrons may still have settled in other orbitals than the crystal's, which isn't checked directly.", "The remaining notes are on the crystal's structure and ground state.", "The crystal's relaxation began in space group P2_1/c with 18 atoms in the primitive cell, and ended within 0.03 Å of the higher symmetry of space group P4_2/mnm.", "Against the structure on which the magnetic orders were first compared, the lowest one's relaxation strains the crystal by up to 1.3% and shifts atoms by up to 0.04 Å.", "Without a U, the gap in r²SCAN of a compound with moments on an open d shell can be several times too narrow."]}, "run_times": {"this_property": ["The learned potential PET-OMat, first guess at the structure, which DFT may not use (36 atoms): 12 s on 4 vCPUs (AMD EPYC).", "The learned potential PET-OMat, screening and relaxations of candidate slabs, 4 runs: from 81 s (at most 96 atoms, 1 face) to 11 min (at most 200 atoms, 8 faces) on 16 vCPUs (AMD EPYC), summing to 17 min.", "r²SCAN relaxation in a fixed cell, 7 runs (spin-polarised, cell with vacuum): from 2.6 min (72 atoms, 15 k-points, 11 steps) to 20 min (108 atoms, 32 k-points, 10 steps) on 16 vCPUs (AMD EPYC), summing to 63 min.", "r²SCAN single point, 10 runs (spin-polarised): from 31 s (36 atoms, 96 k-points) to 10 min (216 atoms, 12 k-points, cell with vacuum) on 16 vCPUs (AMD EPYC), summing to 32 min.", "r²SCAN single point (108 atoms, 72 k-points, spin-polarised, cell with vacuum): 7.2 min on 32 vCPUs (AMD EPYC).", "r²SCAN single point with band energies, 4 runs (spin-polarised): from 13 s (36 atoms, 45 k-points, bands at 1 k-point) to 19 min (216 atoms, 12 k-points, bands at 12 k-points, cell with vacuum) on 16 vCPUs (AMD EPYC), summing to 25 min.", "r²SCAN single point with band energies (108 atoms, 72 k-points, bands at 22 k-points, spin-polarised, cell with vacuum): 11 min on 32 vCPUs (AMD EPYC).", "HSE06 single point with band energies (36 atoms, 45 k-points, bands at 11 k-points, spin-polarised): 90 s on 32 vCPUs (AMD EPYC).", "PBEsol+U single point (36 atoms, 12 k-points, spin-polarised): 12 s on 4 vCPUs (AMD EPYC).", "HSE06 single point, 3 runs (spin-polarised): from 66 s (36 atoms, 45 k-points) to 19 min (72 atoms, 15 k-points, cell with vacuum) on 16 vCPUs (AMD EPYC), summing to 28 min.", "Together these used 54 vCPU-hours.", "These runs were for 3 cuts of its faces together."]}}